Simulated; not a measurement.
{"formula": "V2O5", "space_group": "P2_1/m", "property": "point defect", "of": {"defect": "N on O's site", "site": ["O", "2e", 0.4397, 0.25, 0.3242]}, "method": {"name": "HSE06 supercell at one k-point, with the atoms held where r²SCAN+rVV10 left them after a search in PBEsol, and corrected for its size", "program": "VASP 6.6.1, with our DFT code for the band gap and the permittivities, and pydefect 0.10.1 for the correction", "known_error": "Only two deep acceptors' levels were checked, which were 0.06 and 0.13 eV deeper than measured."}, "notes": ["In such a compound of V, HSE06's gap may be too wide as well as too narrow, and the levels' depths err with it.", "The remaining notes are on the crystal's structure and ground state.", "The measured crystal that matches it was made under high pressure, and may be only metastable at normal pressure.", "A real form can lie above another if it is made at high pressure or temperature. DFT can also misrank two forms, as r²SCAN puts rutile above anatase, and hcp Co above bcc.", "The gap in r²SCAN+rVV10 is typically 20 to 30% too narrow, by our tests."], "caution": "Some of these results are doubtful; see the notes after them.", "values": {"host_band_gap_eV": 2.89, "stable_charges": [3, 2, -1], "further_charges_may_be_stable": true, "transition_levels": [{"charges": "+3/+2", "above_valence_band_eV": 1.26, "below_conduction_band_eV": 1.63}, {"charges": "+2/-1", "above_valence_band_eV": 1.8, "below_conduction_band_eV": 1.09}]}, "structure": {"cell": {"a": 6.261, "b": 3.537, "c": 7.043, "beta": 90.46}, "sites": [["V", "2e", 0.1953, 0.25, 0.4002], ["V", "2e", 0.742, 0.25, 0.2181], ["O", "2e", 0.0369, 0.25, 0.1983], ["O", "2e", 0.261, 0.25, 0.6958], ["O", "2e", 0.4397, 0.25, 0.3242], ["O", "2e", 0.6765, 0.25, 0.0038], ["O", "2e", 0.8542, 0.25, 0.5325]], "relaxed_in": "r²SCAN+rVV10", "starting_structure": "a measured one from the Crystallography Open Database"}, "ground_state": {"method": "r²SCAN+rVV10", "program": "our DFT code", "energy_above_hull_meV_per_atom": 16, "magnetic_order": "none"}, "notes_on_the_results": {"notes": ["Charges from +3 to −1 were calculated, in a supercell of 84 atoms whose images lie 10.0 Å apart. There, at one mean-value k-point, away from Γ, VASP relaxed 18 defect structures with PBEsol, and then, with r²SCAN+rVV10, the best at each charge that the defect held. A relaxation stops, often at its first step in the second functional, once it is predicted to gain under 4 meV more in the first or 8 meV in the second, and that gain is counted. One that runs out of steps may have up to 50 meV left. The size correction (after Kumagai and Oba) uses a static permittivity of 6 to 48 by axis. Of three sites it is on the one that is lowest at a charge of −1, by 0.05 and 0.78 eV in PBEsol. Its other charges were started only there, and on another site its levels may differ. Of the five sites that O has, only three were calculated.", "VASP then ran HSE06 on five of the defect's structures and on the perfect cell, with the atoms held. Those are the states that were stable in r²SCAN or might become so, and the hybrid hasn't tested any other charge. The valence-band top is the perfect cell's highest level, moved by r²SCAN's step from its k-point to the true top, and the gap of 2.9 eV is HSE06's by our DFT code.", "As the Fermi level rises through the gap, the defect's charge goes from +3 to +2, then −1. (+3/+2) lies 1.26 eV above the valence-band top and 1.63 eV below the conduction-band bottom. (+2/−1) lies 1.80 eV above the valence-band top and 1.09 eV below the conduction-band bottom. It takes more than one electron at once (negative U), and there the charge +1 lies 0.13 eV higher and 0 lies 0.38 eV higher.", "Counting from the valence-band top, the study from r²SCAN+rVV10's energies, in the same gap, has (+3/+2) at 1.05 eV; (+2/−1) at 1.73 eV.", "At a charge of −1, it has 2 V at 1.64 to 1.91 Å, where O had 2 V at 1.62 to 2.04 Å. At a charge of +2, with one unpaired electron and 53% of the atoms' spin on one N, it has 1 O at 1.31 Å, where O had 1 V at 1.62 Å (of which 1 V is now 2.03 Å away), and lies 0.6 Å off the site, and one O atom has moved 0.8 Å towards the defect's site. At a charge of +3, it has 1 O at 1.22 Å, where O had 1 V at 1.62 Å (of which 1 V is now 2.16 Å away), and lies 0.3 Å off the site, and one O atom has moved 1.2 Å towards the defect's site.", "At a charge of +3, HSE06 leaves a force of 1.4 eV/Å, net of any in the perfect cell, on an atom, so that state might gain up to some tenths of an eV by relaxing.", "No charge more positive than +3 was calculated, though it may reach one, so a level may be missing. Only the nearest neighbours are listed, so longer bonds may be left out.", "The remaining notes are on the crystal's structure and ground state.", "The crystal lies 16 meV per atom above another structure of this formula, one from our own calculations in space group P4/n."]}, "run_times": {"this_property": ["Our DFT code, r²SCAN single point, 2 runs (14 atoms): 8 s (60 k-points) and 17 s (252 k-points) on 4 vCPUs.", "Our DFT code, r²SCAN single point with band energies (14 atoms, 60 k-points, bands at 137 k-points): 7 s on 16 vCPUs (AMD EPYC).", "Our DFT code, r²SCAN single point with band energies, 4 runs (14 atoms): from 6 s (60 k-points, bands at 10 k-points) to 11 s (108 k-points, bands at 4 k-points) on 4 vCPUs, summing to 37 s.", "Our DFT code, HSE06 single point with band energies (14 atoms, 72 k-points, bands at 6 k-points): 93 s on 16 vCPUs (AMD EPYC).", "Our DFT code, r²SCAN DFPT Γ-point phonons, permittivity and Born charges with their ground state (14 atoms, 96 k-points, further k-points of its own for the field's response): 23 s on 16 vCPUs (AMD EPYC).", "pydefect, finite-size charge corrections, 22 runs: 2 to 4 s each on 4 vCPUs, summing to 60 s.", "Its runs, timed or not, include those on the perfect crystal, and the semilocal search for the defect's structures."]}}